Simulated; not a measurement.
{"formula": "La2NiCoO6", "space_group": "R-3", "property": "magnetic ground state among collinear orders", "method": {"name": "r²SCAN+U (U = 2.4 eV on Ni and 2.3 eV on Co)", "program": "dft", "known_error": "On oxides and halides with a U in our tests, it told rightly whether a magnet has a net moment or is an antiferromagnet in 158 of 184, missed measured ordered moments by 0.3 μB on average, and gave an order to 10 of 11 that really have none. Its competing phases and elements may have used one too. Put on one zero, their energies agreed within 0.13 meV per atom in nine of ten, but about one magnetic run in fifty ended in another state."}, "notes": ["The moments are spins alone, and a site's is that within a sphere whose radius is about 0.4 of its atom's shortest bond.", "In our tests on oxides, the gap in r²SCAN with a U missed measured ones by 0.5 eV on average, and was about as often too wide as too narrow."], "caution": "Some of these results are doubtful; see the notes after them.", "values": {"magnetic_order": "ferromagnetic", "kind_of_order_is_decided_in_this_method": true, "net_moment_μB_per_formula_unit": 3.0, "magnetisation_T": 0.31, "site_moments_μB": {"Ni": 1.54, "Co": 1.44}, "list_of_orders": [{"order": "parallel spins", "energy_meV_per_magnetic_atom": 0}, {"order": "spins opposed in 1/6 of the Co–Ni pairs at 3.86 Å, 1/3 of the Ni–Ni pairs at 5.41 Å and 1/3 of the Co–Co pairs at 5.41 Å", "energy_meV_per_magnetic_atom": 24}, {"order": "spins opposed in 1/3 of the Co–Ni pairs at 3.86 Å, 2/3 of the Ni–Ni pairs at 5.41 Å and 2/3 of the Co–Co pairs at 5.41 Å", "energy_meV_per_magnetic_atom": 57}, {"order": "Co opposed to Ni (spins opposed in all of the Co–Ni pairs at 3.86 Å, none of the Ni–Ni pairs at 5.41 Å and none of the Co–Co pairs at 5.41 Å) (0.6 μB on Co)", "energy_meV_per_magnetic_atom": 130}]}, "structure": {"cell": {"a": 5.495, "c": 13.142}, "sites": [["La", "6c", 0, 0, 0.2503], ["Ni", "3a", 0, 0, 0], ["Co", "3b", 0, 0, 0.5], ["O", "18f", 0.0114, 0.4486, 0.2488]], "relaxed_in": "r²SCAN+U (U = 2.4 eV on Ni and 2.3 eV on Co)", "starting_structure": "a calculated one from the Materials Project"}, "ground_state": {"method": "r²SCAN+U", "program": "dft", "energy_above_hull_meV_per_atom": 0}, "notes_on_the_results": {"notes": ["By their coarse meshes of k-points, the list's energies can be several meV off.", "The pairs that O bridges at over 140° are Co–O–Ni at 3.86 Å (161°).", "This is the lowest state found from 14 collinear starts. The list's distances and energies, per Ni or Co atom, are from rougher runs with fewer k-points, on the structure relaxed from parallel spins. With the two compared states relaxed and with the full k-points, the best other state of short period lies 50 meV per Ni or Co atom higher. An order that turns over less often, as with two layers up and two down, lies closer to parallel spins, at +22 meV per Ni or Co atom with the full k-points, but isn't counted as the best other state. The list leaves out further states, from +68 up.", "The electrons with a U may settle in several states, and this is the lowest that a search found in this cell. A run that starts from free atoms' orbitals, with high parallel spins, ends instead in a metal with moments of 2.6 μB. That lies 70 meV per atom above the lowest state that a search of the orbitals finds, with both on a starting guess that a learned potential had relaxed and DFT hadn't."]}}